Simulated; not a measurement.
{"series": "star-C4* (star-C4 is three bare carbon atoms around a fourth, C4), on the clean faces of conductors", "what_changes": "the face", "about": "These values are gathered from the members' own records, and the series may have further members that aren't given here. A pair of members is compared in the methods that have both. The methods disagree on it if two put it in opposite orders, each by more than any stated margin, and it's otherwise too close to tell if one is within that margin. Signs are counted likewise. A percentage is null where the mean size is within the margin. Agreement between methods doesn't show that they're right.", "quantities": [{"quantity": "the energy of 4 CH4(g) → star-C4* + 8 H2(g), in eV", "methods_and_checks": ["Plane-wave PAW DFT. rev-vdW-DF2 made the structures and vibrations, from starts that learned potentials proposed, and r²SCAN+rVV10, optB88-vdW and RPBE are single points on those structures. optB88-vdW is close kin to rev-vdW-DF2, so their agreement shows little, and RPBE has no dispersion, so it binds large fragments too weakly. A star marks what is adsorbed. Each fragment is alone in its cell on a clean face, where a film that grows is crowded and rough. Energies are electronic, with no zero-point energy unless they say so. Against 9 binding energies of H, O and small molecules on Ru, Rh and Ir, derived from measurements, the mean absolute error was 0.33 eV (29% of the mean size) in rev-vdW-DF2, 0.49 (43%) in r²SCAN+rVV10, 0.33 (29%) in optB88-vdW and 0.29 (25%) in RPBE. In rev-vdW-DF2, all of them were too strong. RPBE's error is mostly that of NH₃ and two alkanes, which it binds too weakly or not at all. In rev-vdW-DF2, 7 differences between them of over 0.2 eV (0.61 on average) were 25% off, and 100% had the right sign. So rev-vdW-DF2 missed our pass mark (0.2 eV and 25%, with differences under 50% off and 85% right in sign). Trends between faces are barely tested. No measured case had a halogen, a precursor or a large ligand, or was on Mo or a compound. No measured case had B, Si, P, a bare cluster or a C–C scission, and the error in an energy of formation grows with each atom."], "members": [{"member": "Al₃Sc(111)", "rev-vdW-DF2": 6.78, "r²SCAN+rVV10": 7.38, "optB88-vdW": 6.64, "RPBE": 8.03}, {"member": "Al₃Ta(110)", "rev-vdW-DF2": 7.4, "r²SCAN+rVV10": 8.27, "optB88-vdW": 7.3, "RPBE": 8.69}, {"member": "Al₃Ti(110)", "rev-vdW-DF2": 7.2, "r²SCAN+rVV10": 8.24, "optB88-vdW": 7.02, "RPBE": 8.72}, {"member": "C54-TiSi₂(111)", "rev-vdW-DF2": 6.53, "r²SCAN+rVV10": 7.37, "optB88-vdW": 6.65, "RPBE": 8.01}, {"member": "CoAl(110)", "note": "It has a moment, but r²SCAN+rVV10 would make the whole slab a magnet. So that method ran without spin, and its energy includes rev-vdW-DF2's change with spin, of -0.01 eV. It had the program's warning on its electronic state: unconfirmed state.", "rev-vdW-DF2": 7.84, "r²SCAN+rVV10": 8.39, "optB88-vdW": 7.99, "RPBE": 9.04}, {"member": "CoSi(100)", "rev-vdW-DF2": 8.19, "r²SCAN+rVV10": 8.85, "optB88-vdW": 8.26, "RPBE": 9.71}, {"member": "CoSi₂(111)", "rev-vdW-DF2": 9.02, "r²SCAN+rVV10": 9.75, "optB88-vdW": 9.1, "RPBE": 10.18}, {"member": "CsCl-type RuSi(110)", "rev-vdW-DF2": 8.52, "r²SCAN+rVV10": 9.45, "optB88-vdW": 8.45, "RPBE": 9.91}, {"member": "Ir(111)", "rev-vdW-DF2": 7.18, "r²SCAN+rVV10": 7.72, "optB88-vdW": 7.44, "RPBE": 8.45}, {"member": "Ir(211)", "note": "It moves an atom of the slab by 1.18 Å, so it doesn't simply lie on the face as that was cut.", "rev-vdW-DF2": 6.61, "r²SCAN+rVV10": 7.17, "optB88-vdW": 6.7, "RPBE": 7.83}, {"member": "IrAl(110)", "rev-vdW-DF2": 9.22, "r²SCAN+rVV10": 9.96, "optB88-vdW": 9.34, "RPBE": 10.38}, {"member": "IrSi(011)", "rev-vdW-DF2": 8.77, "r²SCAN+rVV10": 9.49, "optB88-vdW": 8.98, "RPBE": 10.04}, {"member": "MnP-type RhSi(011)", "rev-vdW-DF2": 9.67, "r²SCAN+rVV10": 10.68, "optB88-vdW": 9.73, "RPBE": 10.93}, {"member": "Mo(110)", "rev-vdW-DF2": 5.7, "r²SCAN+rVV10": 6.27, "optB88-vdW": 5.83, "RPBE": 6.9}, {"member": "Mo(321)", "rev-vdW-DF2": 5.39, "r²SCAN+rVV10": 5.95, "optB88-vdW": 5.55, "RPBE": 6.74}, {"member": "Mo₃Si(110)", "note": "It moves an atom of the slab by 1.42 Å, so it doesn't simply lie on the face as that was cut.", "rev-vdW-DF2": 8.26, "r²SCAN+rVV10": 9.37, "optB88-vdW": 8.31, "RPBE": 9.69}, {"member": "NbSi₂(10-12)", "rev-vdW-DF2": 5.86, "r²SCAN+rVV10": 6.57, "optB88-vdW": 5.87, "RPBE": 7.19}, {"member": "NiAl(110)", "rev-vdW-DF2": 9.37, "r²SCAN+rVV10": 10.12, "optB88-vdW": 9.36, "RPBE": 10.65}, {"member": "NiSi(111)", "note": "It moves an atom of the slab by 1.27 Å, so it doesn't simply lie on the face as that was cut.", "rev-vdW-DF2": 8.1, "r²SCAN+rVV10": 8.66, "optB88-vdW": 8.14, "RPBE": 9.29}, {"member": "NiSi₂(111)", "note": "It moves an atom of the slab by 1.37 Å, so it doesn't simply lie on the face as that was cut.", "rev-vdW-DF2": 10.58, "r²SCAN+rVV10": 11.58, "optB88-vdW": 10.26, "RPBE": 11.77}, {"member": "PtSi(011)", "note": "It moves an atom of the slab by 1.4 Å, so it doesn't simply lie on the face as that was cut.", "rev-vdW-DF2": 10.63, "r²SCAN+rVV10": 11.46, "optB88-vdW": 10.55, "RPBE": 11.82}, {"member": "Rh(111)", "rev-vdW-DF2": 7.2, "r²SCAN+rVV10": 7.76, "optB88-vdW": 7.41, "RPBE": 8.49}, {"member": "Rh(211)", "rev-vdW-DF2": 6.51, "r²SCAN+rVV10": 6.96, "optB88-vdW": 6.77, "RPBE": 7.97}, {"member": "RhAl(110)", "rev-vdW-DF2": 9.9, "r²SCAN+rVV10": 10.79, "optB88-vdW": 9.95, "RPBE": 11.13}, {"member": "Ru(0001)", "rev-vdW-DF2": 6.05, "r²SCAN+rVV10": 6.64, "optB88-vdW": 6.28, "RPBE": 7.36}, {"member": "Ru(10-15)", "rev-vdW-DF2": 6.04, "r²SCAN+rVV10": 6.58, "optB88-vdW": 6.28, "RPBE": 7.44}, {"member": "RuAl(100)", "note": "In DFT 1 of its 2 starts didn't stay whole, and the lowest of those became CCCC*, so this minimum may be a high and short-lived one, whose energy is no guide to how strongly the face binds it.", "rev-vdW-DF2": 10.1, "r²SCAN+rVV10": 11.06, "optB88-vdW": 10.07, "RPBE": 11.47}, {"member": "TaSi₂(10-12)", "rev-vdW-DF2": 5.88, "r²SCAN+rVV10": 6.55, "optB88-vdW": 5.89, "RPBE": 7.21}, {"member": "tetragonal MoSi₂(112)", "note": "It moves an atom of the slab by 0.91 Å, so it doesn't simply lie on the face as that was cut.", "rev-vdW-DF2": 7.68, "r²SCAN+rVV10": 8.51, "optB88-vdW": 7.64, "RPBE": 9.01}, {"member": "tetragonal WSi₂(112)", "note": "It moves an atom of the slab by 0.9 Å, so it doesn't simply lie on the face as that was cut.", "rev-vdW-DF2": 7.77, "r²SCAN+rVV10": 8.57, "optB88-vdW": 7.74, "RPBE": 9.11}, {"member": "γ-TiAl(110)", "rev-vdW-DF2": 5.28, "r²SCAN+rVV10": 5.94, "optB88-vdW": 5.18, "RPBE": 6.73}, {"member": "δ-Ni₂Si(100)", "note": "It moves an atom of the slab by 0.8 Å, so it doesn't simply lie on the face as that was cut.", "rev-vdW-DF2": 8.86, "r²SCAN+rVV10": 9.62, "optB88-vdW": 8.9, "RPBE": 10.19}, {"member": "θ-CuAl₂(001)", "note": "It moves an atom of the slab by 1.47 Å, so it doesn't simply lie on the face as that was cut.", "rev-vdW-DF2": 8.43, "r²SCAN+rVV10": 9.3, "optB88-vdW": 8.16, "RPBE": 9.57}], "agreement": {"margin": 0.05, "all methods but RPBE": {"on_each_member's_sign": {"agree": 33, "disagree": 0}, "on_each_pair's_order": {"agree": 500, "disagree": 15, "too_close_to_tell": 13}}, "all methods": {"on_each_member's_sign": {"agree": 33, "disagree": 0}, "on_each_pair's_order": {"agree": 499, "disagree": 16, "too_close_to_tell": 13}}, "r²SCAN+rVV10 against rev-vdW-DF2": {"on_each_member's_sign": {"agree": 33, "disagree": 0}, "on_each_pair's_order": {"agree": 511, "disagree": 4, "too_close_to_tell": 13}, "mean_difference": 0.741, "mean_absolute_difference_as_percent_of_the_mean_size": 9.5, "mean_absolute_difference_in_changes_between_members_as_percent_of_their_mean_size": 11.1}, "optB88-vdW against rev-vdW-DF2": {"on_each_member's_sign": {"agree": 33, "disagree": 0}, "on_each_pair's_order": {"agree": 507, "disagree": 8, "too_close_to_tell": 13}, "mean_difference": 0.037, "mean_absolute_difference_as_percent_of_the_mean_size": 1.5, "mean_absolute_difference_in_changes_between_members_as_percent_of_their_mean_size": 9.2}, "RPBE against rev-vdW-DF2": {"on_each_member's_sign": {"agree": 33, "disagree": 0}, "on_each_pair's_order": {"agree": 510, "disagree": 5, "too_close_to_tell": 13}, "mean_difference": 1.31, "mean_absolute_difference_as_percent_of_the_mean_size": 16.8, "mean_absolute_difference_in_changes_between_members_as_percent_of_their_mean_size": 6.8}}}]}